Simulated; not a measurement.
{"formula": "Ca2FeAl2Si3O13", "space_group": "P2_1/m", "property": "magnetic ground state among collinear orders", "method": {"name": "r²SCAN+U (U = 2.5 eV on Fe)", "program": "dft", "known_error": "On oxides and halides with a U in our tests, it told rightly whether a magnet has a net moment or is an antiferromagnet in 158 of 184, missed measured ordered moments by 0.3 μB on average, and gave an order to 10 of 11 that really have none. Its competing phases and elements may have used any of our builds. Put on one zero, their energies agreed within 0.13 meV per atom in nine of ten, but about one magnetic run in fifty ended in another state."}, "notes": ["The moments are spins alone, and a site's is that within a sphere whose radius is about 0.4 of its atom's shortest bond.", "A label such as O2 counts that element's sites, in the structure's order.", "In our tests on oxides, the gap in r²SCAN with a U missed measured ones by 0.5 eV on average, and was about as often too wide as too narrow."], "caution": "Some of these results are doubtful; see the notes after them.", "structure": {"cell": {"a": 8.845, "b": 5.673, "c": 10.124, "beta": 114.81}, "sites": [["Ca", "2e", 0.1091, 0.25, 0.3615], ["Ca", "2e", 0.6563, 0.25, 0.0729], ["Fe", "2e", 0.4299, 0.25, 0.7275], ["Al", "2a", 0, 0, 0], ["Al", "2d", 0.5, 0, 0.5], ["Si", "2e", 0.0743, 0.25, 0.7658], ["Si", "2e", 0.3648, 0.25, 0.177], ["Si", "2e", 0.7915, 0.25, 0.4472], ["O", "2e", 0.1648, 0.25, 0.0752], ["O", "2e", 0.2712, 0.25, 0.8127], ["O", "2e", 0.3922, 0.25, 0.3495], ["O", "2e", 0.5687, 0.25, 0.6237], ["O", "2e", 0.829, 0.25, 0.3081], ["O", "2e", 0.8512, 0.25, 0.9649], ["O", "2e", 0.9777, 0.25, 0.5863], ["O", "4f", 0.0068, 0.0217, 0.8218], ["O", "4f", 0.3059, 0.5093, 0.5416], ["O", "4f", 0.455, 0.0215, 0.1411]], "relaxed_in": "r²SCAN+U (U = 2.5 eV on Fe)", "starting_structure": "a calculated one from the Materials Project"}, "values": {"magnetic_order": "antiferromagnetic", "kind_of_order_is_decided_in_this_method": true, "net_moment_μB_per_formula_unit": 0.0, "site_moments_μB": {"Fe": [3.96, -3.96], "O2": [0.09, -0.09], "O4": [0.14, -0.14], "O6": [0.66, -0.66], "O8": [0.07, -0.07, 0.03, -0.03], "O9": [0.04, -0.04], "O10": [0.09, -0.09]}, "list_of_orders": [{"order": "the ground state's order (spins opposed in all of the Fe–Fe pairs at 5.67 Å, half at 5.86 Å, half at 5.97 Å and half at 7.60 Å)", "energy_meV_per_magnetic_atom": -8.7}, {"order": "spins opposed in none of the Fe–Fe pairs at 5.67 Å, all at 5.86 Å, all at 5.97 Å and none at 7.60 Å", "energy_meV_per_magnetic_atom": -4.8}, {"order": "spins opposed in none of the Fe–Fe pairs at 5.67 Å, none at 5.86 Å, all at 5.97 Å and all at 7.60 Å", "energy_meV_per_magnetic_atom": -3.7}, {"order": "spins opposed in none of the Fe–Fe pairs at 5.67 Å, none at 5.86 Å, all at 5.97 Å and none at 7.60 Å", "energy_meV_per_magnetic_atom": -2.2}, {"order": "parallel spins", "energy_meV_per_magnetic_atom": 0}]}, "ground_state": {"method": "r²SCAN+U", "program": "dft", "energy_above_hull_meV_per_atom": 58}, "notes_on_the_results": {"notes": ["By their coarse meshes of k-points, the list's energies can be several meV off.", "Spins are opposed in all of the Fe–Fe pairs at 5.67 Å and in half at 5.86 Å. The spins form (010) layers 2.8 Å apart, two up and two down.", "This is the lowest state found from ten collinear starts. The list's distances and energies, per Fe, are from rougher runs with fewer k-points, on the structure relaxed from parallel spins. With the full k-points, and relaxed only where that promised a gain, this state lies 8.7 meV per Fe below parallel spins. Relaxing this order promised next to no gain, so its structure is the one to which the parallel start relaxed. The list leaves out further states, from −1.7 up."]}}